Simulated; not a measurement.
{"formula": "Ag3CoPd3O8", "space_group": "C2/m", "property": "relaxed structure and formation energy", "method": {"name": "r²SCAN+U (U = 2.3 eV on Co)", "program": "dft", "known_error": "On oxides and halides with a U in our tests, it missed measured formation enthalpies by 0.03 eV per atom and volumes by 1% on average. Its competing phases and elements may have used any of our builds. Put on one zero, their energies agreed within 0.13 meV per atom in nine of ten, but about one magnetic run in fifty ended in another state."}, "notes": ["A learned potential took the relaxation's first steps, and DFT finished it. No distortion of lower symmetry was looked for, except any that an order of spins or orbitals brings, so the crystal may be unstable against one.", "The hull is built from a list of measured and predicted phases of these elements, in the same method. Most of those were relaxed by a learned potential and then loosely by DFT, which in a few left the potential's cell as it was.", "The energies of the metals with a U, and of O₂, F₂ and Cl₂, each have a shift that is fitted to measured formation enthalpies.", "The states at the Fermi level are averaged over about 0.1 eV.", "A label such as Ag1 counts that element's sites, in the structure's order.", "The formation energy is relative to fcc Ag, Co's fitted energy, fcc Pd (ferromagnetic in r²SCAN, unlike the real metal; the moments lower that metal by about 10 meV per Pd atom) and O₂'s fitted energy.", "Our list of phases has no other structure of this formula, so none was compared.", "r²SCAN+U can choose the wrong magnetic order, or give one to a crystal that really has none."], "caution": "Some of these results are doubtful; see the notes after them.", "values": {"formation_energy_eV_per_atom": -0.524, "energy_above_hull_meV_per_atom": 123, "band_gap_eV": 0.0, "states_at_fermi_level_per_eV_per_atom": 0.21, "unenhanced_sommerfeld_coefficient_mJ_per_K2_per_mol_of_atoms": 0.5, "density_g_per_cm3": 7.47, "volume_Å3_per_atom": 12.29, "magnetic_order": "ferromagnetic", "kind_of_order_is_decided_in_this_method": true, "net_moment_μB_per_formula_unit": 1.18, "dimensions_of_bonding": 3, "is_polar": false, "nearest_neighbours_Å": {"Co–O": 1.92, "Pd–O": 2.02, "Ag–O": 2.28}, "neighbours": {"Ag1": "6 O (4 at 2.41 and 2 at 2.83 Å) and 4 Ag at 3.05 Å [2 more O at 3.36 Å]", "Ag2": "6 O (2 at 2.28, 2 at 2.45 and 2 at 2.82 Å) and 4 Ag (2 at 3.03 and 2 at 3.05 Å)", "Co": "6 O at 1.92 Å [CoO₆ octahedron, angles 87 to 93°]", "Pd1": "6 O (2 at 2.02 and 4 at 2.10 Å) [PdO₆ octahedron, angles 78 to 102°]", "Pd2": "6 O (2 at 2.03, 2 at 2.04 and 2 at 2.24 Å) [PdO₆ octahedron, uneven bonds, angles 77 to 103°]", "O1": "1 Co at 1.92 Å, 2 Pd at 2.24 Å and 2 Ag at 2.28 Å", "O2": "3 Pd (1 at 2.02 and 2 at 2.03 Å) and 3 Ag (2 at 2.45 and 1 at 2.83 Å)", "O3": "1 Co at 1.92 Å, 2 Pd at 2.04 and 2.10 Å and 2 Ag at 2.41 and 2.82 Å"}, "shortest_distances_of_other_pairs_Å": {"Co–Pd": 3.03, "Pd–Pd": 3.03, "Ag–Co": 3.21, "Ag–Pd": 3.21}, "lowest_mixture_of_other_formulas": [{"formula": "AgPdO2", "space_group": "P2/m", "share_of_atoms": 0.4, "formation_energy_eV_per_atom": -0.511, "structure_is_from": "the Materials Project"}, {"formula": "AgPd3O6", "space_group": "Cmmm", "share_of_atoms": 0.333, "formation_energy_eV_per_atom": -0.578, "structure_is_from": "OQMD"}, {"formula": "AgCoO2", "space_group": "P6_3/mmc", "share_of_atoms": 0.267, "formation_energy_eV_per_atom": -0.935, "structure_is_from": "the Materials Project"}], "energy_above_that_mixture_meV_per_atom": 123}, "structure": {"cell": {"a": 10.578, "b": 6.053, "c": 6.413, "beta": 116.08}, "sites": [["Ag", "2a", 0, 0, 0], ["Ag", "4e", 0.25, 0.25, 0], ["Co", "2c", 0, 0, 0.5], ["Pd", "2d", 0, 0.5, 0.5], ["Pd", "4f", 0.25, 0.25, 0.5], ["O", "4i", 0.1976, 0, 0.7084], ["O", "4i", 0.2878, 0, 0.3236], ["O", "8j", 0.0356, 0.2299, 0.3274]], "relaxed_in": "r²SCAN+U (U = 2.3 eV on Co)", "before_relaxation": {"source": "a calculated one from the Alexandria database", "space_group": "C2/m", "cell": {"a": 10.674, "b": 6.12, "c": 6.443, "beta": 113.64}, "sites": [["Ag", "2a", 0, 0, 0], ["Ag", "4e", 0.25, 0.25, 0], ["Co", "2c", 0, 0, 0.5], ["Pd", "2d", 0, 0.5, 0.5], ["Pd", "4f", 0.25, 0.25, 0.5], ["O", "4i", 0.1968, 0, 0.6889], ["O", "4i", 0.2924, 0, 0.3139], ["O", "8j", 0.0392, 0.2283, 0.3276]]}}, "notes_on_the_results": {"notes": ["Through its 6 O, each Ag shares edges with 4 Ag, 2 Co and 4 Pd, and corners with 6 Pd. Through its 6 O, Co shares edges with 6 Ag and 6 Pd. Through its 6 O, each Pd shares edges with 4 Ag, 2 Co and 4 Pd, and corners with 6 Ag.", "Occupations of the d shells' natural orbitals, out of 1 for each spin, with U = 2.3 eV on Co: Co, 0.99 × 3, 0.34, 0.33 in both spins.", "The crystal comes out as a metal with its U, which suits insulators: a U favours moments, and an order of charges or orbitals that would open a gap can be missed."]}, "run_times": {"relaxation_and_ground_state": ["The learned potential PET-OMat, first guess at the structure, which DFT may not use (15 atoms): 9 s on 4 vCPUs (Intel Xeon).", "r²SCAN+U single point, 4 runs (15 atoms): from 30 s (180 k-points, light settings) to 48 s (48 k-points, spin-polarised) on 4 vCPUs (Intel Xeon), summing to 2.5 min.", "r²SCAN+U single point, 29 runs: from 11 s (15 atoms, 120 k-points, spin-polarised, light settings) to 2.1 min (15 atoms, 448 k-points, spin-polarised) on 16 vCPUs, summing to 15 min.", "r²SCAN+U search for the lowest filling of the orbitals, 2 runs (15 atoms, 16 k-points, spin-polarised, light settings): 3.6 to 13 min each on 4 vCPUs (Intel Xeon).", "r²SCAN+U relaxation, 8 runs: from 23 s (15 atoms, 6×6×6 k-mesh, 8 steps) to 2.8 min (30 atoms, 108 k-points, spin-polarised, 8 steps) on 16 vCPUs, summing to 9.9 min.", "r²SCAN+U single point with band energies (15 atoms, 448 k-points, bands at 364 k-points, spin-polarised): 88 s on 16 vCPUs (Intel Xeon).", "Together these used 8.3 vCPU-hours."]}}